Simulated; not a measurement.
{"formula": "Mn(H2PO4)2·2H2O", "space_group": "P2_1/c", "property": "magnetocrystalline anisotropy and orbital moments", "method": {"name": "r²SCAN with spin–orbit coupling, in the projected form, by second variation, without the spins' canting", "program": "dft", "known_error": "On insulators with first-row d³ or high-spin d⁵ ions in our tests, it missed the measured anisotropy by up to 0.35 meV per magnetic atom. On eight of those in the DFT code, second variation missed by up to 0.13 meV, which was half of that crystal's measured value, and gave the wrong sign for one with a tiny anisotropy. r²SCAN has no unique form for spins that can tilt. On 60 random magnets with small cells, in the DFT code but with older PAW data and coarser k-meshes, the spin–orbit part in its multicollinear form, which we trust less, differed from the projected form's by a median of 21%, and had the other sign for 6."}, "notes": ["These values belong to the calculated collinear order, which may well not be the real one, and another order would have others.", "Spin–orbit coupling is added to the collinear state by second variation. In r²SCAN the spin moments within atomic spheres are Mn ±4.28 μB. This calculation leaves out the U, so its moments and gap differ from the ground state's. Without spin–orbit coupling, and on a rough k-mesh, the gap is about 4.0 eV.", "The anisotropy is for 0 K, and includes the dipolar energy.", "The remaining notes are on the crystal's structure and ground state.", "In our tests on oxides of divalent Mn or Ni, the gap in r²SCAN with a U was mostly too narrow, by up to 1.8 eV.", "r²SCAN+U+rVV10 can choose the wrong magnetic order, or give one to a crystal that really has none."], "caution": "Some of these results are doubtful; see the notes after them.", "values": {"anisotropy_constant_MJ_per_m3": 0.016, "anisotropy_energy_meV_per_magnetic_atom": 0.019, "easy_axis": "[1 0 0.02]", "hard_axis": "b", "direction_is_clear_of_the_known_error": false}, "structure": {"cell": {"a": 5.261, "b": 10.183, "c": 8.67, "beta": 124.43}, "sites": [["Mn", "2a", 0, 0, 0], ["H", "4e", 0.1205, 0.2235, 0.5096], ["H", "4e", 0.4485, 0.609, 0.0945], ["H", "4e", 0.3962, 0.0458, 0.7194], ["H", "4e", 0.3849, 0.5772, 0.3223], ["P", "4e", 0.0959, 0.7157, 0.8383], ["O", "4e", 0.0232, 0.169, 0.8571], ["O", "4e", 0.1394, 0.17, 0.614], ["O", "4e", 0.1371, 0.6368, 0.3637], ["O", "4e", 0.4076, 0.6424, 0.9741], ["O", "4e", 0.4917, 0.0363, 0.2198]], "relaxed_in": "r²SCAN+U+rVV10 (U = 1.7 eV on Mn)", "starting_structure": "a measured one from the Crystallography Open Database"}, "ground_state": {"method": "r²SCAN+U+rVV10", "program": "dft", "energy_above_hull_meV_per_atom": 0, "magnetic_order": "antiferromagnetic"}, "notes_on_the_results": {"notes": ["In the calculated order, spins are parallel out to 5.26 Å, and opposed in all of the Mn–Mn pairs at 6.69 Å and in all at 6.83 Å. The real crystal's pattern can be another.", "The easiest direction comes out as [1 0 0.02]. Spins along [0.89 0 1] cost 0.0195 meV per magnetic atom more, and along b, the hardest, 0.0360. The barrier between the first two is K = 0.0163 MJ/m³. K is less than semilocal functionals usually miss by in an insulator, so which direction is easier isn't settled.", "In meV per magnetic atom, the energy along [0.89 0 1] less that along [1 0 0.02] is made of −0.0009 from spin–orbit coupling in second variation and +0.0203 from the dipolar fields between the atoms (without a sample's shape). Half the change in each element's spin–orbit energy is Mn +0.0008, H +0.0000, P −0.0008, O −0.0008. That splits what two elements cause together equally between them, and would add up to the first part if second order were exact.", "Orbital moments projected on orthogonalised (Löwdin) atomic orbitals are all under 0.002 μB.", "The dipolar part is summed over the spin density of the run without spin–orbit coupling. It leaves out each atom's field on itself, taking an atom to be all the points that lie nearest to it. With touching spheres as the atoms, it would be +0.0183 meV per magnetic atom, in place of +0.0203.", "In its projected form, r²SCAN sees the spin density only along the direction that is being tested, so a tilt of the spins away from that direction has no exchange field. Symmetry lets the spins cant when they lie along some of these directions. The projected form leaves out the energy of that canting, which can exceed the whole anisotropy, and reverse its sign. Second variation in the multicollinear form, which includes canting but can also give an ion a false anisotropy, above all one of spin ½, would make the whole energy along [0.89 0 1] less that along [1 0 0.02] +0.0186 meV per magnetic atom, in place of +0.0195.", "The finest k-mesh has 360 points, with a smearing of 0.05 eV. The directions are compared by their free energies at that smearing. The PAW data and the cutoff, of 594 eV, are the defaults of the DFT code."]}, "run_times": {"this_property": ["r²SCAN single point (42 atoms, 45 k-points, spin-polarised): 21 s on 8 vCPUs (Intel Xeon).", "NumPy and SciPy, dipolar sum over the spin density: 28 s on 8 vCPUs (Intel Xeon).", "r²SCAN single point with force-theorem magnetic anisotropy, continued from the converged state, 2 runs (42 atoms, 45 k-points, 360-point k-mesh for the non-self-consistent bands, spin-polarised): 3.8 to 4.5 min each on 8 vCPUs (Intel Xeon).", "Together these used 72 vCPU-minutes."]}}